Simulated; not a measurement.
{"formula": "Li2ReCl6", "space_group": "Pnnm", "property": "relaxed structure and formation energy", "method": {"name": "r²SCAN", "program": "dft", "known_error": "On oxides and halides in our tests, it missed measured formation enthalpies by 0.07 eV per atom and volumes by 1% on average. Its competing phases and elements may have used any of our builds. Put on one zero, their energies agreed within 0.13 meV per atom in nine of ten, but about one magnetic run in fifty ended in another state."}, "notes": ["A learned potential took the relaxation's first steps, and DFT finished it. No distortion of lower symmetry was looked for, except any that an order of spins or orbitals brings, so the crystal may be unstable against one.", "The values with spin–orbit coupling rest on a further run, with no atom moved and the spins started along c. All the others leave it out.", "The hull is built from a list of measured and predicted phases of these elements, in the same method. Most of those were relaxed by a learned potential and then loosely by DFT, which in a few left the potential's cell as it was.", "In our tests the cohesive energies of 22 transition metals missed by 0.4 eV per atom on average, and a compound carries its elements' errors in proportion.", "A label such as Cl1 counts that element's sites, in the structure's order.", "The formation energy is relative to bcc Li, hcp Re and Cl₂ molecules.", "Its gap is called direct or indirect in the zone of the magnetic cell, which is twice as large as the crystal's primitive cell and folds its bands.", "With spin–orbit coupling a gap in r²SCAN is usually too narrow, so it needn't be nearer the real one than the gap without.", "The magnetic orders were compared without spin–orbit coupling, which is strong on Re, and can change which is lowest.", "r²SCAN can choose the wrong magnetic order, or give one to a crystal that really has none."], "caution": "Some of these results are doubtful; see the notes after them.", "structure": {"cell": {"a": 5.923, "b": 6.261, "c": 10.597}, "sites": [["Li", "4e", 0, 0, 0.1772], ["Re", "2c", 0, 0.5, 0], ["Cl", "4g", 0.2278, 0.1906, 0], ["Cl", "8h", 0.2263, 0.6625, 0.1578]], "relaxed_in": "r²SCAN", "before_relaxation": {"source": "a calculated one from the Alexandria database", "space_group": "Pnnm", "cell": {"a": 6.101, "b": 6.323, "c": 10.675}, "sites": [["Li", "4e", 0, 0, 0.1774], ["Re", "2c", 0, 0.5, 0], ["Cl", "4g", 0.2212, 0.1917, 0], ["Cl", "8h", 0.2206, 0.6617, 0.1576]]}}, "values": {"formation_energy_eV_per_atom": -1.421, "energy_above_hull_meV_per_atom": 0, "cohesive_energy_eV_per_atom": 3.47, "band_gap_eV": 1.93, "gap_is_direct": false, "least_direct_gap_eV": 1.95, "density_g_per_cm3": 3.49, "volume_Å3_per_atom": 21.83, "magnetic_order": "antiferromagnetic", "kind_of_order_is_decided_in_this_method": true, "net_moment_μB_per_formula_unit": 0.0, "formation_energy_with_spin_orbit_eV_per_atom": -1.414, "band_gap_with_spin_orbit_eV": 1.75, "dimensions_of_bonding": 3, "is_polar": false, "nearest_neighbours_Å": {"Re–Cl": 2.36, "Li–Cl": 2.51}, "neighbours": {"Li": "6 Cl (2 at 2.51, 2 at 2.59 and 2 at 2.60 Å) [LiCl₆ octahedron, angles 80 to 95°]", "Re": "6 Cl (2 at 2.36 and 4 at 2.37 Å) [ReCl₆ octahedron]", "Cl1": "1 Re at 2.36 Å and 2 Li at 2.60 Å", "Cl2": "1 Re at 2.37 Å and 2 Li at 2.51 and 2.59 Å"}, "shortest_distances_of_other_pairs_Å": {"Li–Re": 3.65, "Li–Li": 3.75}, "lowest_mixture_of_other_formulas": [{"formula": "ReCl4", "space_group": "P2/c", "share_of_atoms": 0.556, "formation_energy_eV_per_atom": -0.845, "structure_is_from": "the Materials Project"}, {"formula": "LiCl", "space_group": "Fm-3m", "share_of_atoms": 0.444, "formation_energy_eV_per_atom": -2.071, "structure_is_from": "the Materials Project"}], "energy_above_that_mixture_meV_per_atom": -31}, "notes_on_the_results": {"notes": ["Through its 6 Cl, Li shares edges with 1 Li and 2 Re, and corners with 4 Li (Li–Cl–Li 128°) and 2 Re. Through its 6 Cl, Re shares edges with 4 Li, and corners with 4 Li.", "Another structure of this formula, one built by analogy with a form of K₂ReCl₆, in space group Fm-3m, lies 206 meV per atom above the crystal.", "Without a U, the gap in r²SCAN of a compound with moments on an open d shell can be several times too narrow."]}, "run_times": {"relaxation_and_ground_state": ["The learned potential PET-MAD, first guess at the structure, which DFT may not use (18 atoms): 17 s on 4 vCPUs (AMD EPYC).", "r²SCAN single point, 9 runs: from 9 s (18 atoms, 18 k-points, light settings) to 35 s (36 atoms, 8 k-points, spin-polarised, light settings) on 4 vCPUs (Intel Xeon), summing to 2.7 min.", "r²SCAN single point, 4 runs (spin-polarised): from 14 s (36 atoms, 8 k-points, light settings) to 55 s (36 atoms, 60 k-points) on 16 vCPUs (Intel Xeon), summing to 1.7 min.", "r²SCAN relaxation (18 atoms, 36 k-points, spin-polarised, 5 steps): 15 s on 16 vCPUs (Intel Xeon).", "r²SCAN single point with band energies, 4 runs (36 atoms, spin-polarised): from 19 s (8 k-points, bands at 11 k-points) to 92 s (60 k-points, bands at 61 k-points) on 16 vCPUs (Intel Xeon), summing to 3.6 min.", "r²SCAN+SOC single point with band energies, 2 runs (36 atoms, 8 k-points): 55 s (bands at 11 k-points) and 1.7 min (with a search for the band edges over many further k-points) on 16 vCPUs (Intel Xeon).", "Together these used 2.4 vCPU-hours."]}}